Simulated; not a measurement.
{"formula": "Ca2NiIr3Ga4", "space_group": "P-4m2", "property": "Bader charges", "method": {"name": "r²SCAN, with Bader's analysis of the density", "program": "our DFT code", "known_error": "In our tests on over 100 crystals, our DFT code's and VASP's mean charges of an element differed by 0.01 e in the median, and by about 0.3 e at most, in perchlorates, where our DFT code's match a calculation with all the electrons."}, "notes": ["Sites are numbered by element in the order of the structure's list, and are given only where an element's atoms differ by 0.05 e or more.", "A Bader charge is not an oxidation state: in a salt it's usually smaller, and in an alloy it also counts how the atoms share the space.", "Our own script averages the atoms' charges, and gives any maximum of the density on a bond between two like atoms of a non-metal or metalloid to those atoms.", "Electrons between the atoms, as in an electride, count as an atom's unless the density has a maximum there.", "The values leave out spin–orbit coupling."], "structure": {"cell": {"a": 4.126, "c": 10.403}, "sites": [["Ca", "2g", 0, 0.5, 0.2458], ["Ni", "1a", 0, 0, 0], ["Ir", "1b", 0.5, 0.5, 0], ["Ir", "2g", 0, 0.5, 0.6365], ["Ga", "1c", 0.5, 0.5, 0.5], ["Ga", "1d", 0, 0, 0.5], ["Ga", "2g", 0, 0.5, 0.8746]], "relaxed_in": "r²SCAN", "starting_structure": "a calculated one from the Alexandria database"}, "values": {"mean_charges_e": {"Ca": 1.44, "Ni": -0.24, "Ir": -1.41, "Ga": 0.39}, "charges_of_unlike_sites_e": {"Ir1": -1.2, "Ir2": -1.51, "Ga1": 0.55, "Ga2": 0.54, "Ga3": 0.25}, "mean_basin_volumes_Å3": {"Ca": 13.2, "Ni": 15.4, "Ir": 25.9, "Ga": 14.4}}, "ground_state": {"method": "r²SCAN", "program": "our DFT code", "energy_above_hull_meV_per_atom": 3, "magnetic_order": "none"}, "run_times": {"this_property": ["Our DFT code, r²SCAN single point with Bader charges (10 atoms, 486 k-points): 51 s on 4 vCPUs (AMD EPYC)."]}}